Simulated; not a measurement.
{"formula": "ScPt5P", "space_group": "P4/mmm", "property": "band gap", "method": {"name": "HSE06, without phonons or spin–orbit coupling, but for the values that name the coupling", "program": "dft", "known_error": "In our tests HSE06 closed several narrow gaps, of up to 0.3 eV, and an optical one of 0.75 eV. A zero can also be false where the real crystal has a lower symmetry."}, "values": {"band_gap_eV": 0.0, "band_gap_with_spin_orbit_eV": 0.0}, "structure": {"cell": {"a": 3.964, "c": 6.921}, "sites": [["Sc", "1a", 0, 0, 0], ["Pt", "1c", 0.5, 0.5, 0], ["Pt", "4i", 0, 0.5, 0.2922], ["P", "1d", 0.5, 0.5, 0.5]], "relaxed_in": "r²SCAN", "starting_structure": "a calculated one from the Alexandria database"}, "ground_state": {"method": "r²SCAN", "program": "dft", "energy_above_hull_meV_per_atom": 0, "band_gap_eV": 0.0, "band_gap_with_spin_orbit_eV": 0.0, "magnetic_order": "none"}, "notes_on_the_results": {"notes": ["When HSE06 is made self-consistent with spin–orbit coupling, there is still no gap."]}, "run_times": {"this_property": ["HSE06 single point with band energies (7 atoms, 128 k-points, bands at 7 k-points): 42 s on 16 vCPUs (Intel Xeon).", "r²SCAN+SOC single point with band energies (7 atoms, 294 k-points, with a search for the band edges over many further k-points): 16 s on 16 vCPUs (Intel Xeon).", "HSE06+SOC single point with band energies (7 atoms, 128 k-points, bands at 3 k-points): 3.3 min on 16 vCPUs (Intel Xeon).", "Together these used 69 vCPU-minutes."]}}